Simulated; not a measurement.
{"formula": "VCr2Mn", "space_group": "I4/mmm", "property": "magnetocrystalline anisotropy and orbital moments", "method": {"name": "r²SCAN with spin–orbit coupling, in the projected form, by second variation, summed by tetrahedra, without the spins' canting", "program": "dft", "known_error": "On 20 ferromagnetic metals in our tests, given their measured structures and orders, it had the measured easy direction for 16 and the anisotropy constant within a factor of two for 10, but another order can reverse its sign. r²SCAN has no unique form for spins that can tilt. On 60 random magnets with small cells, in the DFT code but with smearing, older PAW data and coarser k-meshes, the spin–orbit part in its multicollinear form, which we trust less, differed from the projected form's by a median of 21%, and had the other sign for 6."}, "notes": ["The anisotropy is for 0 K, and includes the dipolar energy. We haven't tested the orbital moments against measurements.", "The remaining notes are on the crystal's structure and ground state.", "r²SCAN puts the magnetic metals Cr, Fe and Co too low in energy beside many of their compounds, so one that has been made can seem unstable, most of all where that element is among its competing phases.", "r²SCAN can give a metal moments that are too large, or that the real one lacks, and can choose the wrong order.", "r²SCAN's large moments on Cr made several metals' volumes over 5% too large in our tests."], "structure": {"cell": {"a": 4.224, "c": 11.844}, "sites": [["V", "4e", 0, 0, 0.1259], ["Cr", "4c", 0, 0.5, 0], ["Cr", "4e", 0, 0, 0.378], ["Mn", "4d", 0, 0.5, 0.25]], "relaxed_in": "r²SCAN", "starting_structure": "a calculated one from the Alexandria database"}, "values": {"anisotropy_constant_MJ_per_m3": -0.041, "anisotropy_energy_meV_per_magnetic_atom": -0.0034, "easy_plane_at_right_angles_to": "c", "direction_is_clear_of_the_k_point_error": true, "orbital_moments_μB": {"spins along c": {"V": -0.018, "Cr1": -0.009, "Cr2": -0.014, "Mn": 0.01}, "spins along a": {"V": -0.019, "Cr1": -0.009, "Cr2": -0.014, "Mn": 0.009}}}, "ground_state": {"method": "r²SCAN", "program": "dft", "energy_above_hull_meV_per_atom": 23, "magnetic_order": "ferrimagnetic"}, "notes_on_the_results": {"notes": ["In the calculated order, spins are opposed in all of the Cr1–Cr2 pairs at 2.56 Å and in all of the Mn–V pairs at 2.57 Å. An element's sites are numbered as they come in the structure. The real crystal's pattern can be another.", "Spin–orbit coupling is added to the collinear state by second variation. In r²SCAN the spin moments within atomic spheres are V −1.90, Cr1 2.28, Cr2 −2.72, Mn 2.96 μB. The magnetic atoms are taken to be those of V, Cr1, Cr2 and Mn.", "The spins lie in the plane at right angles to c. Along c they cost 0.0034 meV per magnetic atom more, so K = −0.041 MJ/m³, to within about 0.001 from the k-points and how they are summed.", "In meV per magnetic atom, the energy along a less that along c is made of −0.0067 from spin–orbit coupling in second variation with smearing, +0.0000 from removing the smearing and +0.0033 from the dipolar fields between the atoms (without a sample's shape). Half the change in each element's spin–orbit energy is V −0.0007, Cr −0.0008, Mn −0.0052. That splits what two elements cause together equally between them, and would add up to the first part if second order were exact.", "Orbital moments are means over a site's atoms, projected on orthogonalised (Löwdin) atomic orbitals, in second variation, and positive where parallel to the atom's spin.", "The dipolar part is summed over the spin density of the run without spin–orbit coupling. It leaves out each atom's field on itself, taking an atom to be all the points that lie nearest to it. With touching spheres as the atoms, it would be +0.0039 meV per magnetic atom, in place of +0.0033.", "In its projected form, r²SCAN sees the spin density only along the direction that is being tested, so a tilt of the spins away from that direction has no exchange field. Symmetry lets the spins cant when they lie along some of these directions. The projected form leaves out the energy of that canting, which can exceed the whole anisotropy, and reverse its sign.", "The finest k-mesh has 4,096 points. The directions' energies are summed on it by tetrahedra, which have no smearing but converge more slowly with the k-mesh. The density, the spin and orbital moments and the elements' shares have a Gaussian smearing of 0.1 eV. The PAW data and the cutoff, of 528 eV, are the defaults of the DFT code."]}, "run_times": {"this_property": ["r²SCAN single point (8 atoms, 512 k-points, spin-polarised): 50 s on 4 vCPUs (Intel Xeon).", "NumPy and SciPy, dipolar sum over the spin density: 7 s on 4 vCPUs (Intel Xeon).", "r²SCAN single point with force-theorem magnetic anisotropy, continued from the converged state, 2 runs (8 atoms, 512 k-points, spin-polarised): 2.4 min and 7.7 min (4,096-point k-mesh for the non-self-consistent bands) on 4 vCPUs (Intel Xeon).", "Together these used 44 vCPU-minutes."]}}